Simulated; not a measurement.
{"formula": "GaAl14Si", "space_group": "Amm2", "property": "orbital make-up of the electronic states", "method": {"name": "r²SCAN, with Löwdin's projections of the states", "program": "our DFT code", "known_error": "In our tests on 61 crystals, our DFT code and VASP agreed within 0.05 eV on a centre and 1 point on a share nine times in ten, but another choice of orbitals often changes a share by 10 to 60% of itself, and typically moves a centre by 0.1 eV, or by 0.3 for an early metal's d and 0.7 for a metal's p."}, "notes": ["Our DFT code projects the states on free atoms' orbitals, made orthogonal by Löwdin's method, and our own script averages over energy, so counts and shares are approximate.", "A shell's centre is the mean energy of the middle 80% of its filled states, over all its element's atoms, and its marks are the means around their 10% and 90% points. Its count includes its share of the bonds, so a formally empty shell has one too.", "Energies are from the Fermi level, and states are counted down to −17 eV. A shell may have gaps between its marks, so its centre is a mean and needn't be a level. Weight in a distant band can pull a mark far out, and the centre too.", "Densities of states are of both spins, and are converged to about 5%, except beside narrow peaks and in dips. Those at the Fermi level are averaged over about 0.1 eV, so beside a steep edge they take in its tail.", "The rest of the states lies in shells that aren't named, such as most elements' outer s, or in no orbital, as between the atoms."], "values": {"filled_shells": {"Ga 4s": {"electrons_per_atom": 1.1, "centre_eV": -5.81, "lower_mark_eV": -10.9, "upper_mark_eV": -1.2}, "Ga 4p": {"electrons_per_atom": 2.1, "centre_eV": -4.63, "lower_mark_eV": -9.7, "upper_mark_eV": -0.9}, "Al 3p": {"electrons_per_atom": 2.0, "centre_eV": -4.67, "lower_mark_eV": -9.4, "upper_mark_eV": -0.9}, "Si 3p": {"electrons_per_atom": 2.7, "centre_eV": -4.26, "lower_mark_eV": -8.7, "upper_mark_eV": -0.9}}, "states_at_the_fermi_level_per_eV_per_atom": 0.36, "mean_states_per_eV_per_atom_in_ranges_from_the_fermi_level": {"−1.5 to 0 eV": 0.34, "−0.3 to 0 eV": 0.38, "0 to 0.3 eV": 0.37, "0 to 1.5 eV": 0.39}, "shares_at_the_fermi_level_percent": {"Al 3p": 56, "Si 3p": 4, "Ga 4p": 4, "Ga 4s": 2, "the rest": 35}, "states_at_the_fermi_level_per_eV_per_atom_of_its_element": {"Ga 4s": 0.099, "Ga 4p": 0.22, "Al 3p": 0.23, "Si 3p": 0.24}}, "structure": {"cell": {"a": 9.249, "b": 5.656, "c": 9.708}, "sites": [["Ga", "2a", 0, 0, 0], ["Al", "2b", 0.5, 0, 0.1668], ["Al", "2b", 0.5, 0, 0.6664], ["Al", "4c", 0.2472, 0, 0.3343], ["Al", "4c", 0.2509, 0, 0.8333], ["Al", "4d", 0, 0.2498, 0.751], ["Al", "4e", 0.5, 0.2506, 0.9167], ["Al", "8f", 0.2489, 0.2489, 0.5834], ["Si", "2a", 0, 0, 0.5037]], "relaxed_in": "r²SCAN", "starting_structure": "a calculated one from the Alexandria database"}, "ground_state": {"method": "r²SCAN", "program": "our DFT code", "energy_above_hull_meV_per_atom": 66, "magnetic_order": "none"}, "notes_on_the_results": {"notes": ["Within 1.5 eV of the Fermi level the density of states, per eV and atom and averaged over about 0.1 eV, is highest (0.44) at +0.80 eV. Within 1.5 eV of the Fermi level it is lowest (0.31) at −1.15 eV."]}, "run_times": {"this_property": ["Our DFT code, r²SCAN single point with density of states (16 atoms, 196 k-points, 1,372-point k-mesh for the density of states): 32 s on 16 vCPUs (AMD EPYC)."]}}